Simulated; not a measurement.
{"formula": "Zr2NbS6", "space_group": "C2/m", "property": "relaxed structure and formation energy", "method": {"name": "r²SCAN+rVV10", "program": "dft", "known_error": "On layered crystals in our tests, it missed measured formation enthalpies by 0.08 eV per atom and volumes by 1.9% on average. Its competing phases and elements may have used any of our builds. Put on one zero, their energies agreed within 0.13 meV per atom in nine of ten, but about one magnetic run in fifty ended in another state."}, "notes": ["A learned potential took the relaxation's first steps, and DFT finished it. No distortion of lower symmetry was looked for, except any that an order of spins or orbitals brings, so the crystal may be unstable against one.", "The hull is built from a list of measured and predicted phases of these elements, in the same method. Most of those were relaxed by a learned potential and then loosely by DFT, which in a few left the potential's cell as it was.", "In our tests the cohesive energies of 22 transition metals missed by 0.4 eV per atom on average, and a compound carries its elements' errors in proportion.", "The states at the Fermi level are averaged over about 0.1 eV.", "A label such as S1 counts that element's sites, in the structure's order.", "The formation energy is relative to ω-Zr (lower in r²SCAN+rVV10 than its usual form), bcc Nb and orthorhombic S₈.", "Our list of phases has no other structure of this formula, so none was compared."], "caution": "Some of these results are doubtful; see the notes after them.", "values": {"formation_energy_eV_per_atom": -1.554, "energy_above_hull_meV_per_atom": 53, "cohesive_energy_eV_per_atom": 5.69, "band_gap_eV": 0.0, "states_at_fermi_level_per_eV_per_atom": 0.33, "unenhanced_sommerfeld_coefficient_mJ_per_K2_per_mol_of_atoms": 0.77, "density_g_per_cm3": 3.99, "volume_Å3_per_atom": 21.6, "magnetic_order": "antiferromagnetic", "kind_of_order_is_decided_in_this_method": false, "net_moment_μB_per_formula_unit": 0.0, "dimensions_of_bonding": 2, "is_polar": false, "nearest_neighbours_Å": {"Nb–S": 2.48, "Zr–S": 2.54}, "neighbours": {"Zr": "6 S (2 at 2.54, 3 at 2.56 and 1 at 2.57 Å) [ZrS₆ octahedron]", "Nb": "6 S (2 at 2.48 and 4 at 2.50 Å) [NbS₆ octahedron]", "S1": "1 Nb at 2.48 Å and 2 Zr at 2.56 Å", "S2": "3 Zr (2 at 2.54 and 1 at 2.57 Å)", "S3": "2 Nb at 2.50 Å and 1 Zr at 2.56 Å"}, "shortest_distances_of_other_pairs_Å": {"Zr–Nb": 3.55, "Zr–Zr": 3.56, "Nb–Nb": 3.56}, "lowest_mixture_of_other_formulas": [{"formula": "ZrS2", "space_group": "P-3m1", "share_of_atoms": 0.64, "formation_energy_eV_per_atom": -1.796, "structure_is_from": "the Materials Project"}, {"formula": "Nb25S48", "space_group": "Cm", "share_of_atoms": 0.324, "formation_energy_eV_per_atom": -1.252, "structure_is_from": "the Materials Project"}, {"formula": "ZrS3", "space_group": "P2_1/m", "share_of_atoms": 0.036, "formation_energy_eV_per_atom": -1.439, "structure_is_from": "the Materials Project"}], "energy_above_that_mixture_meV_per_atom": 53}, "structure": {"cell": {"a": 13.313, "b": 3.559, "c": 8.521, "beta": 105.58}, "sites": [["Zr", "4i", 0.3342, 0, 0.6708], ["Nb", "2a", 0, 0, 0], ["S", "4i", 0.0232, 0, 0.2985], ["S", "4i", 0.3064, 0, 0.36], ["S", "4i", 0.3652, 0, 0.9804]], "relaxed_in": "r²SCAN+rVV10", "before_relaxation": {"source": "a calculated one from the Alexandria database", "space_group": "C2/m", "cell": {"a": 14.392, "b": 3.571, "c": 9.232, "beta": 112.22}, "sites": [["Zr", "4i", 0.3343, 0, 0.6704], ["Nb", "2a", 0, 0, 0], ["S", "4i", 0.0283, 0, 0.284], ["S", "4i", 0.3014, 0, 0.3746], ["S", "4i", 0.3705, 0, 0.9663]]}}, "notes_on_the_results": {"notes": ["Through its 6 S, Zr shares edges with 4 Zr and 2 Nb. Through its 6 S, Nb shares edges with 4 Zr and 2 Nb.", "The strongest bonds, judged by their lengths, form layers, and the shortest contact between those is S–S at 3.53 Å.", "The magnetic order is undecided, since the lowest states are too close to rank with confidence. Only some starts reach its moments, and DFT often gives such a metal moments that the real one lacks, so this one's may not be real."]}, "run_times": {"relaxation_and_ground_state": ["The learned potential PET-MAD, first guess at the structure, which DFT may not use (9 atoms): 11 s on 4 vCPUs (AMD EPYC).", "r²SCAN+rVV10 single point, 4 runs (9 atoms): from 10 s (180 k-points, light settings) to 13 s (192 k-points, light settings) on 4 vCPUs (AMD EPYC), summing to 45 s.", "r²SCAN+rVV10 single point, 8 runs (spin-polarised, light settings): from 7 s (9 atoms, 180 k-points) to 23 s (18 atoms, 96 k-points) on 16 vCPUs (AMD EPYC), summing to 1.8 min.", "r²SCAN+rVV10 relaxation, 5 runs: from 13 s (9 atoms, 480 k-points, 4 steps) to 40 s (18 atoms, 240 k-points, spin-polarised, 4 steps) on 16 vCPUs (AMD EPYC), summing to 2.5 min.", "r²SCAN+rVV10 single point with band energies (18 atoms, 240 k-points, bands at 178 k-points, spin-polarised): 53 s on 16 vCPUs (AMD EPYC).", "Together these used 85 vCPU-minutes."]}}